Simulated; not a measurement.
{"property": "XPS core-level shifts at a defect", "host": "wurtzite ZnO", "formula": "ZnO", "space_group": "P6_3mc", "defect": "Ti on a site of Zn", "symbol": "Ti_Zn(+2)", "charge": 2, "series": ["Core-level shifts of the host's atoms around a guest on a site of Zn in wurtzite ZnO"], "method": "Every value is calculated by DFT, and not measured, in the plane-wave PAW program VASP 6.6.1. The cell has 140 sites, on a lattice from r²SCAN in our DFT code, with one mean-value k-point, a cutoff of 410 eV, a finer grid for the density than usual and the PAW files O, Ti_sv and Zn. The start is the lowest state of this charge in an earlier search of many sites, shapes and spins, in r²SCAN and HSE06. Its relaxation is in the meta-GGA r²SCAN, as a closed shell. That state's bonds, charges and core levels are used to choose at most three atoms, within 5.5 Å of the defect. On that structure, r²SCAN, the screened hybrid HSE06 and the GGA PBEsol give each one's binding energy as the difference of two total energies (ΔSCF), without and with a whole core hole. Its electron leaves the cell, the valence electrons relax, and the atoms and the other core electrons are held. The hole has no spin, and there is no spin–orbit coupling. Such an energy holds a constant of the PAW file, so only its shift is given, from a reference in the same supercell. Our own code aligns each cell with the perfect one by its far atoms' core levels, and takes out the potential of a charged defect's images, as Kumagai and Oba's point charges (Phys. Rev. B 89, 195205) in the crystal's calculated static permittivity. Bader charges are from critic2, with the smooth valence density summed in the whole density's basins, so they can differ from all-electron ones. The warm-ups start from neutral atoms' density, which in a charged cell draws a harmless warning from VASP's mixer (BRMIX).", "definitions": "A positive shift is to a higher binding energy. It's that between two peaks of one sample, with one Fermi level, in the limit of few defects. A defect that moves the Fermi level also moves all the peaks together, which isn't counted. A charged defect's own potential is counted, with no screening by free carriers or by a nearby defect of the other sign. The initial-state part is from the Kohn–Sham core level in the ground state, and the screening part is the rest, which is negative where the electrons screen the hole better than at the reference. The final state is the one that an SCF with a closed shell reached, and there are no satellites, widths or intensities. Few atoms lie beside a dilute defect, so a shift doesn't show that its peak could be seen. A small v is a vacancy.", "lab_check": "This method missed its lab check, whose mark was a mean miss of 25%. On 36 shifts of a host's atom with one or two known bonds changed, r²SCAN's mean miss was 0.63 eV, or 56% of the measured shifts' mean size (59% in HSE06 and 52% in PBEsol). Of the 34 that were measured at 0.3 eV or more, it gave 33 the right sign and 1 almost no shift, but it gave the smaller shift of Si–H in silicon the wrong sign. All are lines of O, C, Si, Ge or As, so no metal's line was checked, and none was measured at a lone defect in a bulk crystal. They are of the same bond at a surface, at an interface or in a film, where its strain, screening and charge differ. Our shift was too large in 13 of the 14 where our defect was charged (mostly O–H), and too small in 15 of the 22 where it was neutral. On 6 shifts between two forms of a guest, mostly in heavily doped or implanted samples, r²SCAN's mean miss was 2.55 eV (89%), with every sign right. Most of that miss is from two shifts in SiO₂ between forms of opposite charge, which it made about 2.5 times too large.", "known_error": "In our tests in r²SCAN, a cell about twice as large moved 35 shifts at 16 charged defects by a mean 0.02 eV (1.5% of their mean size) and at most 0.08, and 12 shifts at 6 neutral ones by a mean 0.04 eV (6%) and at most 0.15, at a deep defect in silicon. A cutoff of 600 eV with harder PAW files for the light elements moved 20 shifts by a mean 0.01 eV (0.7%). Like atoms' core levels in the perfect cells differ by up to 0.04 eV, and mostly by under 0.01, so a shift of under 0.1 eV means little. Searching 47 defects again, with three times the random moves, found a state that was over 0.1 eV lower at 5 of their 154 stable charges (3%), all in oxides.", "notes": ["Ti's own line isn't given, as this defect is the reference for Ti's other forms in this crystal."], "lines": [{"line": "O 1s", "atom": "O5", "which": "the O whose bonds the defect changes most, or one of several such, which is on or near a site of its own, 1.8 Å from the nearest part of the defect", "neighbours_in_r²SCAN": "1 Ti at 1.84 Å and 3 Zn at 2.10 Å", "Bader_charge_in_r²SCAN_e": -1.23, "against": "the line of O in the perfect crystal", "shift_eV": {"r²SCAN": 1.61, "HSE06": 1.74, "PBEsol": 1.48}, "agreement_between_methods": "The three methods agree on the sign. They span 0.26 eV, or 16% of their mean size.", "parts_in_r²SCAN_eV": {"initial_state": 1.76, "screening": -0.15}, "alignment_and_images_included_in_r²SCAN_eV": 0.79, "reference_sites_in_r²SCAN": [{"neighbours": "4 Zn at 1.97 to 1.98 Å", "Bader_charge_e": -1.27}]}, {"line": "Zn 2p", "atom": "Zn11", "which": "of the Zn at and around the defect, the one with the largest initial-state shift, which is on or near a site of its own, 3.3 Å from the nearest part of the defect", "neighbours_in_r²SCAN": "4 O at 1.94 to 2.10 Å", "Bader_charge_in_r²SCAN_e": 1.28, "against": "the line of Zn in the perfect crystal", "shift_eV": {"r²SCAN": 1.04, "HSE06": 1.07, "PBEsol": 0.99}, "agreement_between_methods": "The three methods agree on the sign. They span 0.08 eV, or 8% of their mean size.", "parts_in_r²SCAN_eV": {"initial_state": 1.08, "screening": -0.04}, "alignment_and_images_included_in_r²SCAN_eV": 0.76, "reference_sites_in_r²SCAN": [{"neighbours": "4 O at 1.97 to 1.98 Å", "Bader_charge_e": 1.27}]}], "structure_in_r²SCAN": {"shape": "One Ti lies on a 4-fold site of Zn, with 4 O at 1.84 Å.", "largest_force_eV_per_Å": 0.02, "triplet_above_the_closed_shell_at_this_structure_and_k_point_eV": 2.05, "nearest_and_most_shifted_atoms": {"columns": "atom, x, y and z (Å from the defect's middle), Bader charge (e), and initial-state shift (eV; O 1s and Zn 2p) from its own site in the perfect crystal, or for one of the defect's own atoms from its reference", "rows": ["Ti1 0.000 0.000 0.000 +2.19 –", "O2 0.000 -1.752 -0.570 -1.23 +1.74", "O3 -1.517 0.877 -0.569 -1.24 +1.74", "O4 1.518 0.877 -0.570 -1.24 +1.74", "O5 0.000 0.002 1.844 -1.23 +1.76", "O6 0.000 0.004 -3.169 -1.28 +0.92", "Zn7 0.000 -1.891 -2.678 +1.28 +1.06", "Zn8 1.642 0.949 -2.676 +1.28 +1.06", "Zn9 -1.643 0.949 -2.676 +1.28 +1.07", "Zn10 0.000 -1.929 2.660 +1.28 +1.08", "Zn11 -1.673 0.970 2.662 +1.28 +1.08", "Zn12 1.673 0.970 2.663 +1.28 +1.08", "Zn13 1.621 2.878 0.031 +1.28 +1.07", "Zn14 -1.622 2.878 0.031 +1.28 +1.07", "Zn15 1.681 -2.845 0.031 +1.28 +1.07", "Zn16 -1.682 -2.845 0.031 +1.28 +1.07", "Zn17 -3.306 -0.031 0.034 +1.28 +1.08"]}, "primitive_cell_Å": ["3.2354 0.0000 0.0000", "-1.6177 2.8020 0.0000", "0.0000 0.0000 5.2115"], "supercell_matrix": [[2, 4, -1], [1, -3, -1], [-4, -3, -1]], "nearest_image_Å": 12.4}, "run_times": ["r²SCAN relaxation in VASP, with core levels and a triplet's single point (140 atoms): 943 s on 16 vCPUs (AMD EPYC).", "r²SCAN relaxation of the perfect cell in VASP, with core levels (140 atoms): 606 s on 16 vCPUs (AMD EPYC).", "r²SCAN single point in VASP, and its Bader charges in critic2, 2 runs (140 atoms): 525 to 550 s each on 16 vCPUs (AMD EPYC).", "r²SCAN single points without a core hole and with each, in VASP, from a semilocal warm-up, 3 runs (140 atoms): 648 to 1,311 s each on 16 vCPUs (AMD EPYC).", "HSE06 single point without a core hole, in VASP, from a semilocal warm-up, 2 runs (140 atoms): 999 to 1,399 s each on 16 vCPUs (Intel Xeon).", "HSE06 single point with a core hole, in VASP, from a semilocal warm-up, 4 runs (140 atoms): 1,057 to 1,996 s each on 16 vCPUs (AMD EPYC, Intel Xeon).", "PBEsol single points without a core hole and with each, in VASP, from a semilocal warm-up, 3 runs (140 atoms): 466 to 560 s each on 16 vCPUs (AMD EPYC, Intel Xeon).", "PBEsol single point without a core hole, in VASP, from a semilocal warm-up (140 atoms): 241 s on 16 vCPUs (AMD EPYC)."]}